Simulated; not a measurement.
{"formula": "LaCeCu2Bi2Sb2", "space_group": "P4mm", "property": "plasma frequency and Fermi velocity", "method": {"name": "r²SCAN+rVV10", "program": "The DFT code and BoltzTraP2 26.3.1", "known_error": "In our tests on 28 metals, its plasma frequencies missed the measured ones by 13% in the median and were mostly too high, most of all in the magnets Fe and FeSn, at 1.7 and 2.6 times the measured."}, "notes": ["BoltzTraP2 interpolated the bands from 2280 irreducible k-points. The sums over the Fermi surface are at 300 K, without spin–orbit coupling. The plasma frequency is Drude's, unscreened. All electrons are taken to have one mean free path λ, which isn't calculated. Correlations that make electrons heavier are left out.", "These are the figures of the magnetic order that is given, and can change much with that order.", "Where Ce's 4f states lie at the Fermi level, their correlation can make the real velocity and plasma frequency far lower.", "The remaining notes are on the crystal's structure and ground state.", "r²SCAN leaves the 4f electron of trivalent Ce at the Fermi level, which can make an insulator a metal. A partly filled 4f shell has several states in r²SCAN, and a calculation can end in one that is up to 0.1 eV per atom above the lowest.", "r²SCAN+rVV10 can give a metal moments that are too large, or that the real one lacks, and can choose the wrong order."], "caution": "The crystal's structure or ground state is in some doubt; see the notes after the results.", "structure": {"cell": {"a": 4.478, "c": 10.058}, "sites": [["La", "1a", 0, 0, 0], ["Ce", "1b", 0.5, 0.5, 0.472], ["Cu", "2c", 0.5, 0, 0.2404], ["Bi", "2c", 0.5, 0, 0.7335], ["Sb", "1a", 0, 0, 0.3848], ["Sb", "1b", 0.5, 0.5, 0.0971]], "relaxed_in": "r²SCAN+rVV10", "starting_structure": "a calculated one from the Open Quantum Materials Database"}, "values": {"plasma_frequency_eV": 3.8, "rms_fermi_velocity_1e5_m_per_s": 5.98, "resistivity_times_mean_free_path_1e-16_ohm_m2": 24.6, "lowest_plasma_frequency_eV": 1.77, "highest_plasma_frequency_eV": 4.48, "resistivity_times_mean_free_path_along_best_axis_1e-16_ohm_m2": 19.0, "resistivity_times_mean_free_path_along_worst_axis_1e-16_ohm_m2": 60.1}, "ground_state": {"method": "r²SCAN+rVV10", "program": "dft", "energy_above_hull_meV_per_atom": 0, "magnetic_order": "antiferromagnetic", "kind_of_order_is_decided_in_this_method": false}, "notes_on_the_results": {"notes": ["The plasma frequency is 4.48 eV in the ab plane and 1.77 along c, with a root mean square of 3.80. On their own k-mesh, these sums have 0.39 states per eV and atom at the Fermi level.", "The resistivity times λ is 19.0 × 10⁻¹⁶ Ω m² in the ab plane and 60.1 along c, with a harmonic mean of 24.6.", "The remaining notes are on the crystal's structure and ground state.", "The magnetic order is undecided, since the states that were compared may fill their orbitals differently.", "Spin–orbit coupling takes the ground state's density of states at the Fermi level from 0.38 to 0.00 per eV per atom."]}, "run_times": {"this_property": ["r²SCAN+rVV10 single point with band energies, 38 runs (16 atoms, 216 k-points, spin-polarised): from 88 s (bands at 30 k-points) to 19 min (bands at 456 k-points) on 16 vCPUs, summing to 4.7 h.", "BoltzTraP2, band interpolation and Boltzmann transport, 6 runs (16 atoms, 16 bands): from 4 s (30 irreducible k-points) to 55 s (2,280 irreducible k-points) on 4 vCPUs (AMD EPYC), summing to 1.8 min.", "Together these used 76 vCPU-hours."]}}